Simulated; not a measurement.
{"subject": "Segregation of Ru in place of Ti to the coincidence interface of C54 TiSi2(001) with Ta-terminated WC-type TaN(0001)", "series": ["Guests in place of Ti at the coincidence interface of C54 TiSi2(001) with Ta-terminated WC-type TaN(0001), in which the guest changes", "Ru in place of Ti at the interfaces of TiSi2 (C54), in which the other material or the faces that meet changes"], "method": "Plane-wave PAW r²SCAN, at a cutoff of 510 eV, with no spin–orbit coupling, zero-point energy or entropy. The periodic cell has 259 sites and one guest for every 1.38 nm² of the interface, 12.6 Å from its images. Its size is fixed, and its second interface, whose atoms are held, is 13.0 Å away across the TiSi2. The learned potential PET-MAD proposed forms at the interface from 63 starts. r²SCAN relaxed 8 of those forms, mostly the likeliest to be lowest. The perfect crystal, in a cell of 96 sites, was searched likewise. Throughout, the perfect crystal included, the guest replaces one Ti atom. It may prefer another sort of site, which isn't compared here. A guest beside a vacancy wasn't tried, and a large one may lie lower there. Nor was it tried on the sites of the TaN or inside that, where it may lie lower. Relaxations ran to 0.015 eV/Å, looser than the program's default, on 4 k-points with a Gaussian smearing of 0.25 eV. Each energy is a single point on 19 k-points, at a smearing of 0.15 eV, with a search for lower electronic states, extrapolated to no smearing. In those the program solves a few k-points and interpolates to the rest, which isn't its default, and the search's trials take a coarser mesh. The other cells' meshes are about as dense. The other methods are such single points on r²SCAN's lowest structures, scaled to their own volume of TiSi2: PBEsol (480 eV, lengths × 0.996) and RPBE (480 eV, lengths × 1.0114). Neighbours are an element's atoms up to 1.25 times as far as its nearest. A segregation energy is a form's energy less that of the guest's lowest form in the perfect crystal, so a negative one means that the interface binds it. Whether the guest would dissolve or precipitate isn't tested.", "known_errors": "In our tests on 6 cases at interfaces, twice the area moved the lowest segregation energy by 0.04 eV on average (8% of the mean size, and at most 0.11 eV), and the change in the work of separation by 0.07 eV on average (8% of the mean size, and at most 0.18 eV). Harder searches on other potentials found a form over 0.05 eV lower, in the bulk or at the interface, in none of 20 random cases, and on the faces in 4 of 20. None of those tests had a compound wire or SiO2. ", "lab_check": "Too few measurements could be compared to pass or fail our segregation energies at interfaces. Against the only one, a loosely measured enthalpy at Al's interface with Al₂O₃, r²SCAN bound the guest too weakly, by 57% of the measured size.", "clean_interface": {"method": "r²SCAN", "surface_cells_of_wire_and_partner": [7, 19], "angle_between_their_shortest_lattice_vectors_deg": 4.2, "wire_strain_percent": 0, "partner_principal_strains_percent": [-1.2, -1.8], "wire_thickness_A": 13.0, "partner_thickness_A": 11.1, "wire_atoms_in_a_full_layer": 21, "wire_atoms_added_at_the_interface": 0, "wires_outer_layers": [{"atoms": 21, "spacing_from_the_partners_first_layer_A": 2.35}], "pairs_across_the_interface": {"Si-N": {"shortest_A": 3.7}, "Si-Ta": {"shortest_A": 2.55, "within_3.37_A": {"pairs_per_nm2": 26.2, "mean_A": 2.8}}, "Ti-N": {"shortest_A": 3.95}, "Ti-Ta": {"shortest_A": 2.62, "within_3.96_A": {"pairs_per_nm2": 21.8, "mean_A": 3.23}}}, "work_of_separation_J_m2": 4.22, "work_of_parting_one_layer_within_the_wire_J_m2": 2.88, "found_by": "learned potentials' searches over translations and the number of the wire's formula units, with the lowest forms relaxed in r²SCAN. The orientation and termination were chosen, and the interface was kept sharp."}, "doubts": ["Some of these results are doubtful; see the notes after them."], "in_the_perfect_crystal": [{"form": "in place of Ti", "r²SCAN": {"site_without_the_guest": {"neighbours": "10 Si at a mean 2.67 Å and 4 Ti at a mean 3.19 Å", "Voronoi_volume_A3": 14.0}, "guest_to_neighbours_A": {"Si": [2.53, 2.53, 2.53, 2.53, 2.77, 2.77, 2.77, 2.77, 2.79, 2.8], "Ti": [3.2, 3.2, 3.21, 3.21]}, "guest_Voronoi_volume_A3": 14.1, "largest_move_of_the_host_A": 0.05, "guest_Bader_charge_e": -0.68}}], "at_the_interface": [{"form": "in place of Ti, 1.3 Å from the plane", "such_places_per_nm2": 0.73, "r²SCAN": {"site_without_the_guest": {"neighbours": "8 Si at a mean 2.69 Å, 3 Ta at a mean 3.00 Å and 2 Ti at a mean 3.21 Å", "Voronoi_volume_A3": 14.9}, "guest_off_that_site_A": 0.39, "guest_to_neighbours_A": {"Si": [2.38, 2.42, 2.44, 2.46, 2.47, 2.94], "Ta": [2.94, 3.07, 3.14], "Ti": [3.07, 3.11]}, "guest_Voronoi_volume_A3": 14.1, "largest_move_of_the_host_A": 0.57, "guest_Bader_charge_e": -1.12, "segregation_energy_eV": -0.76}}, {"form": "in place of Ti, 1.3 Å from the plane", "such_places_per_nm2": 0.73, "r²SCAN": {"site_without_the_guest": {"neighbours": "8 Si at a mean 2.72 Å, 2 Ta at a mean 2.88 Å and 2 Ti at a mean 3.12 Å", "Voronoi_volume_A3": 15.1}, "guest_to_neighbours_A": {"Si": [2.42, 2.47, 2.49, 2.59, 2.59, 2.73], "Ta": [2.71, 3.14], "Ti": [3.06, 3.1]}, "guest_Voronoi_volume_A3": 14.8, "largest_move_of_the_host_A": 0.24, "guest_Bader_charge_e": -0.99, "segregation_energy_eV": -0.71}}, {"form": "in place of Ti, 1.2 Å from the plane", "such_places_per_nm2": 0.73, "r²SCAN": {"site_without_the_guest": {"neighbours": "8 Si at a mean 2.73 Å, 2 Ta at a mean 2.94 Å and 2 Ti at a mean 3.15 Å", "Voronoi_volume_A3": 15.4}, "guest_to_neighbours_A": {"Si": [2.42, 2.42, 2.53, 2.68, 2.72, 2.74, 2.93], "Ta": [2.63], "Ti": [2.96, 3.24]}, "guest_Voronoi_volume_A3": 14.7, "largest_move_of_the_host_A": 0.18, "guest_Bader_charge_e": -0.92, "segregation_energy_eV": -0.66}}, {"form": "in place of Ti, 1.2 Å from the plane (the roomiest site)", "such_places_per_nm2": 0.73, "r²SCAN": {"site_without_the_guest": {"neighbours": "8 Si at a mean 2.73 Å, 1 Ta at a mean 2.64 Å and 2 Ti at a mean 3.13 Å", "Voronoi_volume_A3": 15.4}, "guest_to_neighbours_A": {"Si": [2.41, 2.44, 2.53, 2.64, 2.65, 2.71, 2.83], "Ta": [2.66], "Ti": [2.92, 3.24]}, "guest_Voronoi_volume_A3": 14.5, "largest_move_of_the_host_A": 0.44, "guest_Bader_charge_e": -0.97, "segregation_energy_eV": -0.65}}, {"form": "in place of Ti, 1.3 Å from the plane", "such_places_per_nm2": 0.73, "r²SCAN": {"site_without_the_guest": {"neighbours": "8 Si at a mean 2.71 Å, 2 Ta at a mean 2.87 Å and 2 Ti at a mean 3.13 Å", "Voronoi_volume_A3": 15.1}, "guest_to_neighbours_A": {"Si": [2.41, 2.46, 2.51, 2.57, 2.6, 2.71], "Ta": [2.72, 3.13], "Ti": [3.06, 3.12]}, "guest_Voronoi_volume_A3": 14.9, "largest_move_of_the_host_A": 0.27, "guest_Bader_charge_e": -0.99, "segregation_energy_eV": -0.63}}, {"form": "in place of Ti, 1.3 Å from the plane", "such_places_per_nm2": 0.73, "r²SCAN": {"site_without_the_guest": {"neighbours": "8 Si at a mean 2.69 Å, 3 Ta at a mean 2.99 Å and 2 Ti at a mean 3.20 Å", "Voronoi_volume_A3": 15.0}, "guest_to_neighbours_A": {"Si": [2.4, 2.43, 2.45, 2.47, 2.49, 2.94], "Ta": [2.94, 3.04, 3.16], "Ti": [3.09, 3.12]}, "guest_Voronoi_volume_A3": 14.2, "largest_move_of_the_host_A": 0.45, "guest_Bader_charge_e": -1.06, "segregation_energy_eV": -0.61}}, {"form": "in place of Ti, 3.4 Å from the plane (the tightest site)", "such_places_per_nm2": 0.73, "r²SCAN": {"site_without_the_guest": {"neighbours": "10 Si at a mean 2.67 Å and 4 Ti at a mean 3.17 Å", "Voronoi_volume_A3": 13.9}, "guest_to_neighbours_A": {"Si": [2.41, 2.47, 2.5, 2.62, 2.65, 2.73, 2.74, 2.82, 2.83, 3.0], "Ti": [3.12, 3.14, 3.21, 3.22]}, "guest_Voronoi_volume_A3": 13.9, "largest_move_of_the_host_A": 0.14, "guest_Bader_charge_e": -0.76, "segregation_energy_eV": -0.2}}], "lowest_form": {"segregation_energy_eV": {"r²SCAN": -0.76, "PBEsol": -0.72, "RPBE": -0.71}, "agreement": "The methods agree on the sign. In r²SCAN, PBEsol and RPBE the interface binds the guest. They span 0.05 eV, or 7% of the largest."}, "cohesion": {"method": "The cell is parted between its two materials by 13 Å of vacuum, with a dipole correction, and relaxed. The change in the work of separation is the guest's energy on the faces less that in its lowest form at the interface (Rice and Wang's measure), so a positive one strengthens it and a negative one embrittles it. This is ideal brittle parting, with no plasticity, and it matters only as far as the guest gathers there. r²SCAN relaxed 12 of the potential's forms on the faces. The two materials stay joined at the cell's second interface.", "lab_check": "This sort missed its lab check, of the sign of a guest's effect on adhesion. With the guest in the lowest form that counted on either face, r²SCAN (in some cases r²SCAN+rVV10) had the right sign in 12 of 13 cases where it lowers a measured adhesion, and in 6 of 11 where it raises one (3 of 11 before we found values on oxides' faces unsound, and stopped counting them). With the guest kept on the wire's face those were 9 of 13 and 9 of 11. Most of the measurements are loose, and a bare face can be far more reactive than a real one.", "doubts": ["Some of these results are doubtful; see the notes after them."], "with_the_guest_on_the_face_of_the_wire": {"form": "in place of Ti, 0.5 Å beneath the outermost plane of the face of TiSi2, though open to the vacuum", "r²SCAN": {"site_without_the_guest": {"neighbours": "8 Si at a mean 2.73 Å and 2 Ti at a mean 3.09 Å"}, "guest_off_that_site_A": 0.36, "guest_to_neighbours_A": {"Si": [2.34, 2.35, 2.55, 2.56, 2.56, 2.56, 2.57, 2.58], "Ti": [3.0, 3.0]}, "largest_move_of_the_host_A": 0.44, "guest_Bader_charge_e": -1.12, "change_in_work_function_eV": 0.15}}, "with_the_guest_on_the_face_of_the_other_material": {"form": "1.9 Å beyond the outermost plane of the face of TaN, with one Ti site left empty on the other face", "r²SCAN": {"site_without_the_guest": {"neighbours": "8 Si at a mean 2.70 Å and 2 Ti at a mean 3.21 Å"}, "guest_to_neighbours_A": {"Ta": [2.48, 2.48, 2.49], "N": [3.32]}, "largest_move_of_the_host_A": 0.43, "guest_Bader_charge_e": -0.87, "change_in_work_function_eV": -0.37, "segregation_energy_eV": 0.52}, "change_in_work_of_separation_eV_per_guest": {"r²SCAN": 1.28, "PBEsol": 1.7, "RPBE": 1.05}}, "notes_on_the_results": {"doubts": ["In r²SCAN, on the faces, the cell without the guest is magnetic, which may be an artefact.", "The clean TiSi2 parts more easily within itself, so this isn't where the joint would break, and its own atoms may also gain by staying on the other face."]}}, "structure": {"about": "The lowest form at the interface, relaxed in r²SCAN, in Å, from the guest outwards. The interface is normal to z.", "cell": [[11.873, 4.132, 0.0], [2.315, 12.397, 0.0], [0.434, 0.321, 24.169]], "atoms": "Ru 0.00 0.00 0.00; Si -1.26 0.63 -1.92; Si 1.29 -0.69 -1.93; Si 2.01 -1.34 0.35; Si 0.05 2.45 0.23; Si -2.11 -1.26 0.18; Ta -1.12 0.87 2.57; Si -2.47 1.54 0.41; Si 2.60 1.49 0.29; Ta 0.11 -1.69 2.56; Ti 1.27 2.01 -1.95; Ti -1.14 -2.15 -1.93; Ta 1.70 0.64 2.56; Si -0.04 -3.13 0.37; Si -1.07 3.38 -1.87; Si -3.45 -0.74 -1.90; Si 3.54 0.59 -1.88; Ta -2.85 -1.55 2.57; Si 1.19 -3.51 -1.88; Ta 0.43 3.36 2.57; Si -1.14 -0.74 -4.04; Si 1.16 0.62 -4.06; N -1.28 -0.78 4.05; N 0.34 1.62 4.05; Ta 3.05 -1.95 2.61; Ti -3.53 2.02 -1.86; N 1.63 -1.01 4.05; Ti 3.56 -2.12 -1.79; Ti -1.18 2.03 -4.04; Ti 1.19 -2.12 -4.02; Ti -4.73 -0.05 0.19; Ti -2.47 -4.06 0.16; Ti 4.80 -0.23 0.20; Ti -2.20 4.27 0.22; Ti 2.51 4.12 0.15; Ti 2.53 -4.20 0.17; Ta -4.05 1.10 2.65; Ta -2.44 3.43 2.70; Ta -1.46 -4.10 2.64; N -2.53 1.80 4.11; Ta 3.30 3.04 2.62; Si 1.19 4.73 -1.91; Ta 1.36 -4.33 2.62; N 0.00 -3.36 4.09; Ta 4.57 0.51 2.71; Si -1.10 -4.89 -1.86; Si -3.59 -3.48 -1.95; Si 3.65 3.41 -1.98; N 3.19 1.41 4.10; Si -4.74 2.58 0.38; Si 0.32 5.41 0.38; Si -3.60 0.62 -4.02; Si 1.21 3.40 -4.07; Si -4.75 -2.64 0.38; Si 3.61 -0.75 -4.02; Si 4.81 2.63 0.42; Si -1.21 -3.55 -4.06; Si 0.33 -5.60 0.38; Si 4.82 -2.90 0.35; Ta -1.15 0.88 5.51; Ti 3.57 1.98 -4.06; Ta 0.12 -1.72 5.50; Ta 1.72 0.67 5.51; Ti -3.55 -2.13 -4.08; N -4.16 -0.55 4.09; N -2.88 -3.18 4.07; N -0.94 4.23 4.08; N 1.96 4.00 4.08; N 2.87 -3.61 4.08; N 4.50 -1.20 4.09; Si 0.00 1.33 -6.16; Si -0.04 -1.49 -6.16; Si -3.53 3.42 -4.01; Ta -2.76 -1.50 5.51; Si -1.25 4.76 -4.00; Ta -5.65 -1.28 2.64; Si 3.54 -3.49 -4.00; Ta 0.46 3.28 5.51; Ta -4.41 -3.92 2.59; Si 1.25 -4.83 -4.08; Ti -5.89 -2.11 -1.87; Ta 2.02 5.65 2.61; Ta 2.99 -1.94 5.52; Ti -2.40 -0.07 -6.14; Ti 2.37 -0.07 -6.18; Ta -4.03 1.11 5.52; Ta -2.42 3.50 5.53; Ta -1.50 -4.11 5.52; Si 2.33 2.68 -6.17; N -1.26 -0.77 6.97; Si -2.43 2.71 -6.13; N -3.80 4.45 4.09; Ta 3.34 3.07 5.52; Ta 1.38 -4.33 5.52; N 0.35 1.61 6.97; Si 2.43 -2.77 -6.15; Si 3.53 4.75 -4.07; Si -2.33 -2.83 -6.21; Ta 4.60 0.46 5.53; N 1.62 -0.99 6.97; Si -3.50 -4.87 -4.03; Si -4.71 -5.49 0.37; N -1.64 -5.78 4.08; Si 4.85 5.48 -0.07; N 4.83 3.80 4.06; Ti -3.47 -6.26 -1.80; Ti 3.55 6.17 -1.99; Ti -0.03 4.10 -6.16; Ti 1.16 6.15 -4.04; Ti 0.02 -4.19 -6.21; N -2.52 1.83 6.98; N -5.76 -2.96 4.10; Ta -3.19 -6.48 2.61; N 0.00 -3.38 6.97; Ta 4.95 5.46 2.48; N 3.23 1.40 6.97; Si -5.84 -4.85 -1.89; Si -4.74 1.29 -6.16; Si 6.01 4.73 -2.00; Si 4.72 -1.44 -6.19; Si 4.78 1.30 -6.22; Si 5.97 3.37 -4.08; Si -4.81 -1.48 -6.21; Ta -5.65 -1.28 5.52; Si -5.98 -3.53 -4.05; Ta -4.38 -3.89 5.52; N -4.14 -0.56 6.96; N -2.88 -3.17 6.96; Ta 2.07 5.68 5.51; N -0.91 4.22 6.97; N -4.51 -5.56 4.09; Ti -0.04 -0.09 -8.26; N 1.97 4.01 6.97; N 2.88 -3.61 6.98; N 3.57 6.39 4.05; N 4.49 -1.21 6.98; Ta -1.13 0.89 8.44; Si 2.37 5.46 -6.17; Ta 0.12 -1.71 8.42; Ta 1.74 0.67 8.42; Si -0.11 2.67 -8.24; Si -2.40 -5.57 -6.21; Si -2.45 1.35 -8.22; Si 2.31 1.35 -8.33; Si -2.49 -1.42 -8.28; Ti 4.73 4.04 -6.19; Ti -4.78 4.08 -6.12; Si 2.30 -1.44 -8.35; Si 0.02 -2.82 -8.38; Ti -4.74 -4.20 -6.20; Ta -2.75 -1.49 8.41; Ta -5.99 -6.27 2.59; Ta 0.48 3.28 8.42; Ta -3.12 -6.51 5.52; N -3.80 4.44 6.98; Ta 3.00 -1.94 8.43; N -1.61 -5.78 6.96; Ta 4.95 5.46 5.49; N 4.84 3.80 6.96; Ta -4.02 1.11 8.42; Ta -2.41 3.50 8.42; Ti 5.93 6.15 -4.07; Ta -1.49 -4.11 8.42; Ti -5.91 -6.26 -4.02; N -5.76 -2.95 6.96; Ti 2.32 4.07 -8.28; Ti 2.35 -4.17 -8.25; Ta 3.35 3.07 8.42; Ta 1.38 -4.33 8.43; Ti -2.42 4.07 -8.34; Ta 4.62 0.45 8.42; Ti 4.68 -0.07 -8.43; Ti -4.82 -0.07 -8.36; Ti -2.37 -4.20 -8.44; Si 6.01 7.51 -1.93; N 6.44 6.19 4.05; Si -5.91 -7.65 -1.84; Si -4.79 2.66 -8.22; Si 4.62 2.67 -8.35; Si 0.02 5.46 -8.35; Si 4.81 -2.84 -8.27; N -4.50 -5.56 6.97; N -1.25 -0.77 9.89; Si -4.75 -2.80 -8.36; N 1.63 -0.97 9.85; N 0.37 1.62 9.90; Si -0.01 -5.62 -8.33; N 3.58 6.40 6.96; Ta -5.64 -1.28 8.40; Ta -4.38 -3.89 8.41; Si -1.38 0.55 -10.18; Ta -6.00 -6.29 5.53; Si 4.69 6.81 -6.17; N -2.51 1.83 9.88; Ta 2.09 5.68 8.42; Si -4.68 -6.92 -6.17; N -0.02 -3.38 9.86; N 3.28 1.39 9.86; Ti 0.90 1.87 -10.39; Ta 6.59 7.90 2.59; N -4.10 -0.55 9.82; Si 0.96 -0.90 -10.61; Ti -1.39 -2.09 -10.40; N -0.90 4.20 9.83; N -2.88 -3.16 9.83; N 1.99 4.02 9.88; N 4.50 -1.22 9.87; N 2.88 -3.62 9.90; Si 4.75 5.46 -8.27; Ta -3.11 -6.51 8.41; Si 3.16 0.77 -10.63; Si -4.80 -5.60 -8.35; Ta 4.96 5.46 8.41; Ti -3.64 1.99 -10.40; Ti 3.66 -2.16 -10.38; Si 1.40 -3.46 -10.60; Si -3.68 -0.63 -10.62; Si -1.32 3.51 -10.65; N 6.46 6.19 6.97; Ta 0.16 -1.69 11.32; Si 1.07 4.54 -10.47; N -3.80 4.45 9.89; Ta 1.80 0.69 11.33; N -1.61 -5.77 9.85; Ta -1.13 0.90 11.44; Si 3.51 3.54 -10.46; N 4.84 3.79 9.82; Ta 6.57 7.85 5.52; Si -3.66 -3.43 -10.60; Si -0.89 -4.96 -10.61; N -5.73 -2.94 9.83; Ta -2.77 -1.52 11.33; Ta 0.52 3.32 11.33; Ta 2.98 -1.95 11.32; Ta -4.01 1.12 11.29; Ta -2.41 3.50 11.30; Ta -5.99 -6.29 8.43; Ta -1.58 -4.08 11.32; N -4.49 -5.55 9.85; Ta 1.32 -4.35 11.33; Ta 3.40 3.02 11.36; Ta 4.70 0.43 11.32; N 3.59 6.40 9.86; Ti -6.12 -2.35 -10.44; Ti -3.47 -6.08 -10.44; Ti 3.63 6.20 -10.40; Ta -4.37 -3.88 11.34; Ta 2.07 5.74 11.37; Si 5.89 4.61 -10.66; Si -5.92 -4.99 -10.58; Ta 6.25 2.89 11.21; Ta 6.58 7.85 8.45; N 6.46 6.19 9.87; Ta -3.12 -6.56 11.23; Ta 4.94 5.42 11.32; Si 5.95 7.56 -10.17; Ta -5.97 -6.25 11.36; Si -5.92 -7.78 -10.59; Ta 6.58 7.85 11.45"}, "notes_on_the_results": {"doubts": ["In r²SCAN, at the interface, the cell without the guest is magnetic, which may be an artefact."]}, "run_times": ["relaxations with the learned potential PET-MAD, which propose the guest's sites, 3 runs (96 to 259 atoms): 68 to 799 s each on 16 vCPUs (AMD EPYC, Intel Xeon).", "r²SCAN relaxation, 2 runs (96 atoms): 71 to 163 s each on 8 vCPUs (AMD EPYC, AMD EPYC 9755).", "r²SCAN single point, with a search for lower electronic states, in the DFT code, 2 runs (96 atoms): 318 to 450 s each on 8 vCPUs (AMD EPYC, AMD EPYC 9755).", "PBEsol stresses of the perfect crystal, for its lattice, in the DFT code (6 atoms): 76 s on 16 vCPUs (AMD EPYC).", "PBEsol single point, with a search for lower electronic states, in the DFT code, 2 runs (96 atoms): 164 to 182 s each on 8 vCPUs (AMD EPYC).", "RPBE stresses of the perfect crystal, for its lattice, in the DFT code (6 atoms): 59 s on 16 vCPUs (AMD EPYC).", "RPBE single point, with a search for lower electronic states, in the DFT code, 2 runs (96 atoms): 148 to 308 s each on 8 vCPUs (AMD EPYC, AMD EPYC 9755).", "r²SCAN relaxation, 2 runs (259 atoms): 25 to 37 s each on one H200.", "r²SCAN relaxation, 9 runs (259 atoms): 727 to 1,592 s each on 16 vCPUs (AMD EPYC, AMD EPYC 9755, Intel Xeon).", "r²SCAN single point, with a search for lower electronic states, in the DFT code, 2 runs (259 atoms): 188 to 469 s each on one H200.", "r²SCAN single point, with a search for lower electronic states, in the DFT code, 10 runs (259 atoms): 175 to 442 s each on one H100.", "PBEsol single point, with a search for lower electronic states, in the DFT code, 4 runs (259 atoms): 64 to 104 s each on one H100.", "PBEsol single point, with a search for lower electronic states, in the DFT code, 2 runs (259 atoms): 68 to 94 s each on one H200.", "RPBE single point, with a search for lower electronic states, in the DFT code, 4 runs (259 atoms): 83 to 171 s each on one H100.", "RPBE single point, with a search for lower electronic states, in the DFT code, 2 runs (259 atoms): 87 to 153 s each on one H200.", "r²SCAN relaxation, 17 runs (259 atoms): 32 to 64 s each on one H100."]}